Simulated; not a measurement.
{"formula": "AgAuO2", "space_group": "P2_1/c", "property": "point defect", "of": {"defect": "Au on Ag's site"}, "method": {"name": "r²SCAN supercell at one k-point, searched from several starting structures in PBEsol, corrected for its size, and set against HSE06's band edges", "program": "VASP 6.6.1, with our DFT code for the band edges and the permittivity, and pydefect 0.10.1 for the correction"}, "notes": ["Charges from +4 to 0 were calculated, in a supercell of 64 atoms whose images lie 10.3 Å apart. There, at one mean-value k-point, away from Γ, VASP relaxed twelve defect structures with PBEsol, and then, with r²SCAN, the best at each charge that the defect held. A relaxation stops, often at its first step in the second functional, once it is predicted to gain under 4 meV more in the first or 8 meV in the second, and that gain is counted. One that runs out of steps may have up to 50 meV left. The size correction (after Kumagai and Oba) uses a static permittivity of 8.6 to 17.8 by axis.", "Only the nearest neighbours are listed, so longer bonds may be left out.", "The remaining notes are on the crystal's structure and ground state.", "r²SCAN puts Cu's and Ag's filled d levels too high, so such a compound's gap is typically 0.8 to 1.5 eV too narrow, and can close."], "caution": "Some of these results are doubtful; see the notes after them.", "structure": {"cell": {"a": 5.663, "b": 3.852, "c": 5.478, "beta": 104.6}, "sites": [["Ag", "2a", 0, 0, 0], ["Au", "2d", 0.5, 0, 0.5], ["O", "4e", 0.3021, 0.2062, 0.7202]], "relaxed_in": "r²SCAN", "starting_structure": "a calculated one from the Materials Project"}, "values": {"host_band_gap_eV": 1.81, "stable_charges": [0], "further_charges_may_be_stable": true, "transition_levels": [], "formation_energy_with_fermi_level_at_valence_band_top_eV": {"0": 0.46}, "formation_energy_with_fermi_level_in_mid_gap_eV": 0.46, "growth_for_these_energies": {"chemical_potentials_from_elements_at_0_K_eV": {"Au": -0.04, "Ag": -0.12}, "in_equilibrium_with": ["solid AgAu (structure by analogy)", "solid Ag₂Au₃ from OQMD"]}, "opposite_growth": {"chemical_potentials_from_elements_at_0_K_eV": {"Au": -0.11, "Ag": -0.05}, "in_equilibrium_with": ["solid AgAu (structure by analogy)", "solid Ag₃O from the Materials Project"], "adds_to_formation_energy_eV": 0.14}}, "ground_state": {"method": "r²SCAN", "program": "our DFT code", "energy_above_hull_meV_per_atom": 0, "magnetic_order": "none"}, "notes_on_the_results": {"notes": ["Aligned by the mean electrostatic potential, HSE06's valence-band top lies 0.76 eV below r²SCAN's, and its conduction-band bottom 0.30 eV above r²SCAN's, whose gap is 0.76 eV with the supercell's settings. These values leave out spin–orbit coupling, which widens the ground state's gap by 0.03 eV. Unless it is said below, a deep level stays put while those edges move, so its depth changes by that edge's shift.", "The defect is neutral at every Fermi level, with no level in the gap.", "At a charge of 0, it has 2 O at 2.07 Å, where Ag had 2 O at 2.15 Å.", "By these energies the crystal can't form from O₂ at 1000 K and 1 bar (−1.10 eV for O), so the growth that needs the least of that gas is taken, whether or not it is the best.", "Where Au has a partly filled d or f shell, its levels are less sure, since r²SCAN misplaces such a shell. No run was made at a negative charge, since the search stops where PBEsol shows no level of the defect's own for more electrons, so such a state isn't ruled out.", "The remaining notes are on the crystal's structure and ground state.", "Only estimates put some other structures of this formula higher, so one may still be lower. They rest partly on a stored DFT result in VASP's r²SCAN, shifted by a fit to the scale of our DFT code's r²SCAN, and partly on a structure that a learned potential relaxed, and DFT didn't."], "on_the_method": {"known_error": "This sort of defect wasn't checked systematically, but donors' levels deeper than 0.1 eV were 0.4 eV from measured ones on average, and anion vacancies' 0.6 eV; formation energies were 0.5 eV off for Schottky and Frenkel pairs, nearly all in halides, and a like calculation of neutral oxygen vacancies was 0.8 eV off."}}, "run_times": {"this_property": ["Our DFT code, r²SCAN single point (8 atoms, 90 k-points): 6 s on 4 vCPUs (AMD EPYC).", "Our DFT code, HSE06 single point with band energies (8 atoms, 147 k-points, bands at 3 k-points): 68 s on 16 vCPUs (AMD EPYC).", "Our DFT code, r²SCAN single point with band energies (8 atoms, 160 k-points, bands at 4 k-points): 8 s on 4 vCPUs (AMD EPYC).", "Our DFT code, r²SCAN DFPT Γ-point phonons, permittivity and Born charges with their ground state (8 atoms, 210 k-points, further k-points of its own for the field's response): 49 s on 16 vCPUs (AMD EPYC).", "pydefect, finite-size charge corrections, 8 runs: 2 to 3 s each on 4 vCPUs (AMD EPYC), summing to 18 s.", "Its runs, timed or not, include those on the perfect crystal, and any on an element, but not those behind its hull of competing phases."]}}